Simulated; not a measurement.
{"formula": "CeNi2F8", "space_group": "C2/m", "property": "refractive index and optical absorption", "method": {"name": "r²SCAN+U by independent particles, moved to HSE06's gap, without excitons, local fields, phonons or spin–orbit coupling", "program": "dft", "known_error": "We have no test on magnets, and in our tests on 54 other crystals with direct gaps over 1.2 eV, it missed the refractive index measured below the gap by 3% on average."}, "notes": ["The onsets share the error of HSE06's gap. In our tests on 44 magnetic insulators of 3d metals, HSE06 missed the measured gap, mostly an edge of absorption, by 0.7 eV on average, and was usually too wide.", "The remaining notes are on the crystal's structure and ground state.", "In our tests on five chlorides and bromides, the gap in r²SCAN with a U was up to 1.5 eV too narrow. We have tested no fluoride, whose gap may be several eV too narrow.", "r²SCAN+U can choose the wrong magnetic order, or give one to a crystal that really has none."], "caution": "Some of these results are doubtful; see the notes after them.", "values": {"refractive_index_at_long_wavelengths": 1.9, "electronic_permittivity": 3.62, "refractive_index_at_589_nm": 2.1, "refractive_index_at_589_nm_by_polarisation": {"nearly perpendicular to the ab plane": 2.02, "at 10° from a": 2.1, "along b": 2.16}, "birefringence_at_long_wavelengths": 0.096, "birefringence_at_589_nm": 0.136, "abbe_number": null, "onset_of_direct_absorption_at_1_per_μm_eV": 2.22, "onset_above_band_gap_eV": 0.2, "onset_of_direct_absorption_at_10_per_μm_eV": 2.8, "direct_absorption_at_589_nm_per_μm": 0.34, "efficiency_of_an_ideal_solar_cell_0.5_μm_thick_by_direct_absorption_percent": 17.0}, "structure": {"cell": {"a": 6.299, "b": 9.621, "c": 3.897, "beta": 101.91}, "sites": [["Ce", "2a", 0, 0, 0], ["Ni", "4h", 0, 0.3402, 0.5], ["F", "4g", 0, 0.2334, 0], ["F", "4i", 0.3737, 0, 0.1794], ["F", "8j", 0.1937, 0.1262, 0.5775]], "relaxed_in": "r²SCAN+U (U = 1 eV on Ce and 2.4 eV on Ni)", "starting_structure": "a calculated one from the Alexandria database"}, "ground_state": {"method": "r²SCAN+U", "program": "dft", "energy_above_hull_meV_per_atom": 221, "magnetic_order": "antiferromagnetic"}, "notes_on_the_results": {"notes": ["Every transition is moved up by 1.05 eV, which makes the least direct gap 2.02 eV, as in HSE06. That is also its band gap.", "The transition across r²SCAN+U's least direct gap is forbidden or nearly so: its Kane energy 2|p|²/m is under 0.01 eV. No transition at that point up to 3.0 eV higher has a mean Kane energy of 1 eV.", "Some polarisation reaches 1 per μm at 2.14 eV, and at 2.32 eV all of them do, a spread of 0.18 eV. The first polarisation lies at 12° from a and the last at 37° from c, 29° apart.", "Up to 9 eV, the mean ε₂, smoothed by 0.1 eV, has peaks of 2.5 at 3.5 eV and 1.1 at 5.8 eV.", "Light of 589 nm lies above the direct gap, so the index there is the real part of a complex one, which we haven't tested and which can change fast with the wavelength. The mean index rises by 0.1547 from 656 to 486 nm, for an Abbe number of 7.1, which doesn't count, since the crystal absorbs at or near those wavelengths.", "Sunlight (AM1.5G) offers 14.1 mA/cm² above the band gap of 2.02 eV, of which a film 500 nm thick on a mirror, with no reflection at its front, absorbs 10.8. With only the radiative loss of a perfect absorber with that gap, a film's efficiency would be 17.0%. That is as uncertain as the absorption near the edge.", "The shift exceeds the gap that it corrects, so the strength of the absorption near the edge is uncertain. Where that absorption is strong, the index is uncertain too, even at long wavelengths. In a magnet one shift for all transitions is crude, and those within an ion's own shell, which colour many such crystals, are missing. r²SCAN+U misplaces the f levels of Ce, so the transitions from or to them are unreliable."]}, "run_times": {"this_property": ["HSE06 single point with band energies (22 atoms, 30 k-points, bands at 4 k-points, spin-polarised): 5.9 min on 16 vCPUs (Intel Xeon).", "r²SCAN+U single point with independent-particle optics, 2 runs (22 atoms, 160 k-points, spin-polarised): 56 s (1 k-point for the optics, 72 empty bands) and 25 min (100 empty bands, k·p interpolation between the k-points) on 16 vCPUs (Intel Xeon).", "Together these used 8.4 vCPU-hours."]}}